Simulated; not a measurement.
{"title": "Diffusion of Au through TaSi₂, by Ta vacancies", "series": ["Au in silicides, on a metal's site", "Guests in TaSi₂, on the Ta site"], "method": "Plane-wave PAW DFT in our DFT code, in a neutral periodic cell of the ideal crystal, of fixed size, at 0 K, with no zero-point energy or spin–orbit coupling. The learned potential PET-OMat-S 1.0 proposed starting structures, and gives none of the values. r²SCAN relaxed them with quicker settings: a 2×2×2 k-mesh, a smearing of 0.2 eV, coarser grids, larger cores for a host's late metals, and plane waves that fade out around 390 eV. r²SCAN's energies are single points at those structures, on a 5×5×5 mesh (interpolated from a coarser one) with that cutoff at 450 eV and a search for lower electronic and magnetic states, and are extrapolated from a smearing of 0.1 eV to none. PBEsol, RPBE and optB86b-vdW gave single points on the coarse mesh, with spin only where r²SCAN has moments and with those structures stretched to each one's own lattice, and take r²SCAN's correction for the mesh. Tantalum has 13 valence electrons.", "search": "The potential found 13 forms and tried 46 paths between them. r²SCAN then made 18 relaxations, screened the saddles that could matter by single points, and made 22 climbing-image elastic bands, from bent starts. No saddle's vibrations were calculated. The search allows one vacancy, within 5.9 Å of the guest, and at most one host atom on a wrong site, so it leaves out clusters of vacancies. This is diffusion through the perfect lattice, while in a real film grain boundaries are often much faster.", "definitions": "The migration barrier is the highest saddle of the lowest path found on which the guest can travel without end, over the defect's lowest form. The pair has to travel as a whole, so the vacancy must also get round the guest, or leave it and come back. A binding energy is positive where the two attract. The activation energies are the highest saddle over the lone guest on its site, with and without the cost of making the vacancy, and hold at low temperature while few guests are paired. But where a vacancy costs less than the binding energy, most guests on these sites are paired in equilibrium, so the one with equilibrium vacancies counts from the pair, and equals the migration barrier. Clusters aren't allowed for. A guest that prefers another sort of site has to pay that difference too. A removed host atom goes to a reservoir at either of two limits. Each is where the host meets that pure element (body-centred cubic Ta; diamond-cubic Si) or, if that comes first, where the other element's vacancies cost nothing. Each method has its own limits, which are named as in r²SCAN. These are outer bounds, which ignore antisites, the host's other compounds and any that the guest would form. A relaxation volume is by how much the defect would swell the crystal at a fixed shape (which the bulk modulus also assumes), and directions are on the conventional cell's three axes.", "known_errors": "Against measurements, the main method's activation energies with equilibrium vacancies, taken at a pure element's chemical potential or midway between the two and not at these records' narrower limits, were 51% off on average (2.25 eV, and at worst 101% too high, for Mo in MoSi₂) for 10 cases in TiC, ZrC, NbC, NiAl, MoSi₂, TiSi₂, CoSi₂ and TiN, and 9 were too high. That misses our mark for the values. The other functionals erred alike. The cell's size and the search's limits explain a part. The rest, which wasn't tested, is probably that real samples are off stoichiometry, and diffuse by clusters of defects or along boundaries. So diffusion in a real film may be many decades faster. The barrier wasn't checked apart from the other terms. In tests, a final mesh 1.6 times as dense moved 9 barriers by 0.01 eV on average (0.4% of their size, and 0.03 eV at most), and 21 vacancies' formation energies by 0.03 eV on average (1.4% of their size, and 0.13 eV at most). Cells of twice the size moved 14 barriers by 0.09 eV on average (3.0% of their size, and 0.39 eV at most), and 12 vacancies' formation energies by 0.07 eV on average (2.3% of their size, and 0.29 eV at most). VASP in our DFT code's place moved 7 barriers by 0.01 eV on average (0.3% of their size, and 0.02 eV at most), and 4 vacancies' formation energies by 0.01 eV on average (0.3% of their size, and 0.02 eV at most). The search can miss a lower path or form. Of 53 routes that a test searched again, twice as hard and with other potentials, 4 ended with a saddle or a resting form over 0.1 eV lower, and 2 with one that much higher, by up to 23% of the barrier. Binding energies are less sure in proportion. The denser mesh moved 7 of them by 0.03 eV on average (9% of their size, and 0.06 eV at most), and the larger cells moved 10 by 0.04 eV (10%, and 0.14 eV at most).", "doubts": ["Some of these results are doubtful; see the notes after them."], "host": {"name": "TaSi₂", "structure": "CrSi₂ type", "space_group": "P6_222 (180)", "r²SCAN lattice constants, Å": [4.777, 4.777, 6.556], "r²SCAN bulk modulus, GPa": 196, "supercell": "162 sites, at least 13.11 Å from their images", "formation energy, eV per atom": {"r²SCAN": -0.46, "PBEsol": -0.58, "RPBE": -0.44, "optB86b-vdW": -0.45}, "r²SCAN mean Bader charges, e": {"Ta": 0.94, "Si": -0.47}, "r²SCAN chemical potentials, in eV from the pure elements'": {"Ta-rich": {"Ta": 0.0, "Si": -0.69}, "Si-rich": {"Ta": -1.38, "Si": 0.0}}}, "values": {"migration barrier, eV": {"r²SCAN": 5.48, "PBEsol": 5.42, "RPBE": 5.08, "optB86b-vdW": 5.12}, "vacancy's formation energy, eV": {"against pure Ta": {"r²SCAN": 3.39, "PBEsol": 3.29, "RPBE": 2.99, "optB86b-vdW": 3.09}, "Ta-rich": {"r²SCAN": 3.39, "PBEsol": 3.29, "RPBE": 2.99, "optB86b-vdW": 3.09}, "Si-rich": {"r²SCAN": 2.02, "PBEsol": 1.54, "RPBE": 1.66, "optB86b-vdW": 1.73}}, "activation energy with equilibrium vacancies, eV": {"Ta-rich": {"r²SCAN": 8.58, "PBEsol": 8.5, "RPBE": 7.84, "optB86b-vdW": 7.99}, "Si-rich": {"r²SCAN": 7.2, "PBEsol": 6.75, "RPBE": 6.51, "optB86b-vdW": 6.63}}, "binding energy of the lowest pair, eV": {"r²SCAN": 0.29, "PBEsol": 0.2, "RPBE": 0.23, "optB86b-vdW": 0.22}, "activation energy at a fixed concentration of vacancies, eV": {"r²SCAN": 5.19, "PBEsol": 5.21, "RPBE": 4.85, "optB86b-vdW": 4.9}, "r²SCAN binding energy of a pair 4.78 Å apart, partly with the quicker settings, eV": 0.12, "the path's highest hop that moves the guest": {"in which": "the guest moves 4.54 Å", "its top over the lowest pair, eV": {"r²SCAN": 4.36, "PBEsol": 4.77, "RPBE": 4.16, "optB86b-vdW": 4.33}}, "directions": "That barrier is for travel along [0 1 0] or any equivalent. A vacancy that goes further than 5.9 Å from the guest wasn't tried, and might open more directions at that barrier.", "migration barrier within the (1 0 0) plane or any equivalent (an upper bound), eV": {"r²SCAN": 5.55, "PBEsol": 5.46, "RPBE": 5.19, "optB86b-vdW": 5.26}, "migration barrier in all three dimensions (an upper bound), eV": {"r²SCAN": 5.64, "PBEsol": 5.58, "RPBE": 5.27, "optB86b-vdW": 5.33}, "agreement": "r²SCAN, PBEsol, RPBE and optB86b-vdW put the migration barrier from 5.08 to 5.48 eV, a spread of 7% of r²SCAN's value."}, "rates": {"about": "Each is log₁₀ of a rate in s⁻¹, as ν exp(−E/kT) with that functional's energy. ν is 3.7 THz, the frequency in a sine-shaped well of the limiting hop's r²SCAN height, length and mass. That leaves out the entropy and the number of equivalent hops, which can add two or more decades, and an error of 0.1 eV is 0.75 decades at 400 °C.", "one pair's passages over the highest saddle": {"100 °C": {"r²SCAN": -61.4, "PBEsol": -60.6, "RPBE": -56.1, "optB86b-vdW": -56.6}, "400 °C": {"r²SCAN": -28.4, "PBEsol": -28.0, "RPBE": -25.5, "optB86b-vdW": -25.8}, "800 °C": {"r²SCAN": -13.2, "PBEsol": -12.9, "RPBE": -11.3, "optB86b-vdW": -11.5}}}, "the lowest form, in r²SCAN": {"form": "The guest is on a site of Ta, 0.35 Å from its centre. Empty site: Ta (2.9 Å from the guest).", "guest's nearest atoms' distances, Å": {"Si": [2.53, 2.53, 2.65, 2.66, 2.74, 2.77, 2.88, 2.92, 2.99, 3.21], "Ta": [3.24, 3.27]}, "guest's Bader charge, e": -0.87, "guest's Bader volume, Å³": 20.4, "guest's moment, μB": 0.0, "relaxation volume, Å³": -0.8, "atoms around the guest (x y z from it, Å)": "Si -1.24 -0.87 2.02; Si 1.40 0.36 2.08; Si -2.34 1.24 -0.12; Si -0.02 2.65 -0.18; Si -1.16 0.37 -2.45; Si 2.52 1.13 -0.25; Si 1.23 -0.92 -2.44; Si -2.39 -1.65 -0.27; Si 2.50 -1.64 -0.20; Si 0.06 -3.20 -0.23; Ta 1.24 1.79 -2.40; Ta 1.25 -2.31 1.96"}, "the highest saddle, in r²SCAN": {"on a hop in which": "an atom of Ta moves 3.28 Å", "guest's nearest atoms' distances, Å": {"Si": [2.32, 2.37, 2.48, 2.59, 2.73, 2.73], "Ta": [2.93, 3.01]}, "guest's Bader charge, e": -1.35, "guest's Bader volume, Å³": 20.1, "guest's moment, μB": 0.0, "relaxation volume, Å³": 11.7, "atoms around the guest (x y z from it, Å)": "Si 1.21 0.38 1.94; Si -1.11 -0.03 -2.09; Si -1.59 -0.88 1.69; Si 2.25 1.17 -0.56; Si -0.26 2.68 -0.46; Si 2.14 -1.62 -0.50; Ta -1.55 1.85 1.66; Ta 0.93 -2.34 1.66; Si 0.94 -0.98 -2.81; Si -2.91 1.21 -0.77; Si -0.29 -3.20 -0.56; Si -2.75 -1.64 -0.65; Ta 0.86 1.75 -2.66"}, "path": {"about": "Energies here are r²SCAN's with the quicker settings, over form A, which is the lowest with the final ones. These hops can be repeated without end, and each round advances the guest by 2.39 Å along [0 1 0] on average.", "forms": {"A": {"energy, eV": 0.0, "form": "The guest is on a site of Ta, 0.35 Å from its centre. Empty site: Ta (2.9 Å from the guest)."}, "B": {"energy, eV": 0.06, "form": "The guest is on a site of Ta, 0.08 Å from its centre. Empty site: Ta (4.7 Å from the guest)."}, "C": {"energy, eV": 0.14, "form": "The guest is on a site of Ta, 0.23 Å from its centre. Empty site: Ta (4.8 Å from the guest)."}, "D": {"energy, eV": 0.17, "form": "The guest is on a site of Ta, 0.06 Å from its centre. Empty site: Ta (4.8 Å from the guest)."}, "E": {"energy, eV": 1.75, "form": "The guest is on a site of Si, 0.55 Å from its centre. Empty or shared sites: Ta (2.3 Å from the guest), Ta (3.1 Å from the guest). An atom of Si (2.6 Å from the guest) lies off the sites, 2.37 Å from an atom of Si."}, "F": {"energy, eV": 1.89, "form": "The guest is on a site of Si, 0.61 Å from its centre. Empty or shared sites: Ta (2.2 Å from the guest), Ta (3.3 Å from the guest). An atom of Si lies off the sites, 2.42 Å from the guest."}, "G": {"energy, eV": 1.9, "form": "The guest is on a site of Si, 0.23 Å from its centre. Empty or shared site: Ta (2.6 Å from the guest). An atom of Si (3.5 Å from the guest) stands on a site of Ta."}, "H": {"energy, eV": 1.76, "form": "The guest is on a site of Si, 0.34 Å from its centre. Empty or shared sites: Ta (2.5 Å from the guest), Ta (2.8 Å from the guest). An atom of Si (3.2 Å from the guest) lies off the sites, 2.38 Å from an atom of Si."}}, "hops": [{"from": "B", "to": "C", "in which": "an atom of Ta moves 3.28 Å", "top, eV": 5.48}, {"from": "C", "to": "C", "in which": "the guest moves 4.54 Å", "top, eV": 4.38}, {"from": "C", "to": "B", "in which": "an atom of Ta moves 3.28 Å", "top, eV": 5.48}, {"from": "B", "to": "D", "in which": "an atom of Ta moves 3.3 Å", "top, eV": 5.46}, {"from": "D", "to": "E", "in which": "the guest moves 2.33 Å and an atom of Si moves 2.16 Å", "top, eV": 2.05}, {"from": "E", "to": "F", "in which": "an atom of Si moves 2.19 Å, an atom of Si moves 1.91 Å and the guest moves 1.12 Å", "top, eV": 2.78}, {"from": "F", "to": "G", "in which": "an atom of Si moves 1.53 Å", "top, eV": 2.09}, {"from": "G", "to": "H", "in which": "an atom of Si moves 2.69 Å and the guest moves 2.35 Å", "top, eV": 4.01}, {"from": "H", "to": "E", "in which": "an atom of Si moves 1.5 Å", "top, eV": 1.99}, {"from": "E", "to": "D", "in which": "the guest moves 2.33 Å and an atom of Si moves 2.16 Å", "top, eV": 2.05}, {"from": "D", "to": "B", "in which": "an atom of Ta moves 3.3 Å", "top, eV": 5.46}]}, "notes_on_the_results": {"doubts": ["A host atom's hop limits the path, and atoms can take wrong sites well under its top. Cycles with two host atoms on wrong sites weren't tried, so the barrier is an upper bound."]}, "run_times": ["r²SCAN relaxation of the perfect supercell, in our DFT code (162 atoms): 145 s on 16 vCPUs (AMD EPYC).", "r²SCAN single points at the full cutoff, on the fine mesh with a search for lower electronic states, and on the coarse mesh, in our DFT code, 11 runs (161 to 162 atoms): 478 to 3,650 s each on 32 vCPUs (AMD EPYC, Intel Xeon).", "single points in PBEsol, RPBE, optB86b-vdW, in our DFT code, 4 runs (161 to 162 atoms): 154 to 4,631 s each on 8 vCPUs (AMD EPYC, Intel Xeon).", "relaxations of a reference crystal or molecule in each functional, in our DFT code, 8 runs (1 to 9 atoms): 5 to 46 s each on 8 vCPUs (AMD EPYC, Intel Xeon).", "a search for forms and paths with the learned potential PET-OMat-S 1.0, which only proposes structures (161 atoms): 983 s on 8 vCPUs (AMD EPYC).", "a stretch of the search for the lowest path, which is many r²SCAN relaxations and elastic bands, in our DFT code, 7 runs (161 atoms): 4 to 3,583 s each on 16 vCPUs (AMD EPYC, Intel Xeon).", "a search for single sites' forms with the learned potential PET-OMat-S 1.0, which only proposes structures, 2 runs (161 to 162 atoms): 138 to 294 s each on 4 vCPUs (AMD EPYC, Intel Xeon).", "r²SCAN relaxations of one site, in our DFT code, 2 runs (161 to 162 atoms): 209 to 478 s each on 8 vCPUs (AMD EPYC)."]}